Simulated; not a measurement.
{"formula": "CeNi2Si2", "space_group": "I4/mmm", "property": "band gap", "method": {"name": "HSE06, without phonons or spin–orbit coupling", "program": "dft", "known_error": "In our tests HSE06 closed several narrow gaps, of up to 0.3 eV, and an optical one of 0.75 eV. A zero can also be false where the real crystal has a lower symmetry."}, "notes": ["The remaining notes are on the crystal's structure and ground state.", "A real form can lie above another if it is made at high pressure or temperature. DFT can also misrank two forms, as r²SCAN puts rutile above anatase, and hcp Co above bcc.", "r²SCAN leaves the 4f electron of trivalent Ce at the Fermi level, which can make an insulator a metal. A partly filled 4f shell has several states in r²SCAN, and a calculation can end in one that is up to 0.1 eV per atom above the lowest.", "r²SCAN can give a metal moments that are too large, or that the real one lacks, and can choose the wrong order."], "caution": "Some of these results are doubtful; see the notes after them.", "values": {"band_gap_eV": 0.0}, "measured": ["Measured: band gap 0 eV (a metal, no gap)."], "structure": {"cell": {"a": 4.031, "c": 9.452}, "sites": [["Ce", "2a", 0, 0, 0], ["Ni", "4d", 0, 0.5, 0.25], ["Si", "4e", 0, 0, 0.3704]], "relaxed_in": "r²SCAN", "starting_structure": "a measured one from the Crystallography Open Database"}, "ground_state": {"method": "r²SCAN", "program": "dft", "energy_above_hull_meV_per_atom": 15, "band_gap_eV": 0.0, "magnetic_order": "ferromagnetic"}, "notes_on_the_results": {"notes": ["Neither spin has a gap at the Fermi level in HSE06.", "HSE06's state is the lower of two that were found with the d or f orbitals filled differently, by 5 meV per atom.", "The remaining notes are on the crystal's structure and ground state.", "The crystal lies 15 meV per atom above another structure of this formula, one built by analogy with a form of CePt₂Si₂, in space group P4/nmm."]}, "run_times": {"this_property": ["HSE06 single point with band energies, 2 runs (5 atoms, 243 k-points, spin-polarised): 5.5 min (bands at 12 k-points) and 6.1 min (bands at 13 k-points) on 16 vCPUs (AMD EPYC).", "PBEsol+U single point, 2 runs (5 atoms, 32 k-points, spin-polarised): 6 s each on 4 vCPUs (AMD EPYC).", "PBEsol+U search for the lowest filling of the orbitals (5 atoms, 32 k-points, spin-polarised, light settings): 11 s on 4 vCPUs (AMD EPYC).", "Together these used 3.1 vCPU-hours."]}}